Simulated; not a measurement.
{"formula": "CaVO3", "space_group": "P-1", "property": "vacancy", "of": {"defect": "O vacancy", "charge": 0}, "method": {"name": "r²SCAN+U (U = 1 eV on V) supercell, relaxed in a fixed cell", "program": "dft", "known_error": ""}, "notes": ["Only the neutral defect was calculated, though in a crystal with a gap a charged one may cost less.", "An element's sites are numbered in the order in which the structure lists them.", "The remaining notes are on the crystal's structure and ground state.", "r²SCAN+U can choose the wrong magnetic order, or give one to a crystal that really has none.", "A U can give moments to a compound with one d electron that really has none, as it does the metal SrVO₃, and VO₂, whose ions really pair."], "caution": "The crystal's structure or ground state is in some doubt; see the notes after the results.", "values": {"formation_energy_with_its_atom_put_in_its_element_eV": null, "element_as": null, "change_of_net_moment_muB": null}, "structure": {"cell": {"a": 5.226, "b": 5.306, "c": 5.38, "alpha": 119.33, "beta": 119.14, "gamma": 90.13}, "sites": [["Ca", "2i", 0.2472, 0.7602, 0.5033], ["V", "1a", 0, 0, 0], ["V", "1e", 0.5, 0.5, 0], ["O", "2i", 0.2311, 0.2106, 0.4999], ["O", "2i", 0.2317, 0.3303, 0.048], ["O", "2i", 0.2857, 0.7992, 0.9842]], "relaxed_in": "r²SCAN+U (U = 1 eV on V)", "starting_structure": "a calculated one from the Alexandria database"}, "ground_state": {"method": "r²SCAN+U", "program": "dft", "energy_above_hull_meV_per_atom": 11, "magnetic_order": "antiferromagnetic"}, "notes_on_the_results": {"notes": ["Its energy isn't settled. The crystal itself has a lower form, into which the defect lets it relax. With the atom put back, the supercell of 80 atoms relaxes to 7 meV per atom under the crystal, or 0.55 eV in all. There O has moved furthest, by 0.34 Å, and to within 0.1 Å the space group is P-1. In a supercell of 80 atoms that repeats every 10.5 Å, the calculation gave 3.55 eV for the vacancy on O1, against O₂'s fitted energy. That is after 0.17 eV was taken off, by an estimate, for electrons or holes that crowd the bands. The vacancy is set against the supercell relaxed without it, which lies 0.55 eV under the undistorted crystal. A lone vacancy's energy in this crystal may be very different, so nothing here counts as a value. A learned potential (PET-OMat) finds the crystal itself ready to distort, as DFT does, so DFT started from the undistorted crystal. Other minima weren't looked for, and one may be lower.", "The remaining notes are on the crystal's structure and ground state.", "The crystal lies 11 meV per atom above another structure of this formula, one from the Materials Project in space group P2_1/c."]}, "run_times": {"this_property": ["The learned potential PET-OMat, relaxations of a supercell with a vacancy (79 atoms, 3 defect positions): 87 s on 16 vCPUs (AMD EPYC).", "r²SCAN+U relaxation in a fixed cell, 10 runs (3×3×3 k-mesh, spin-polarised): from 6.1 min (79 atoms, 9 steps) to 13 min (79 atoms, 18 steps) on 16 vCPUs (AMD EPYC), summing to 1.7 h.", "r²SCAN+U single point, 5 runs (spin-polarised): from 17 s (20 atoms, 108 k-points) to 5.7 min (79 atoms, 48 k-points) on 16 vCPUs (AMD EPYC), summing to 16 min.", "Together these used 32 vCPU-hours.", "Its runs, timed or not, include those on the perfect crystal, but not any shared ones behind its element's energy."]}}